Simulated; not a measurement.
{"material": "amorphous SiO₂/largely crystalline HfO₂ with an oxide layer of 50% Tb and 50% W", "family": "dipole layers between amorphous silica and largely crystalline hafnia", "design": {"dopant": "W", "codopant": "Tb", "share": 50}, "added_cations_1e14_per_cm2": {"Tb": 3.63, "W": 3.63}, "method": "Learned potentials made this structure. NEP89 quenched the two films, and PET-MAD relaxed them, and then, with every mass set to 25 u, melted the middle of the stack at 5000 K, held it at 3200 K for 4.5 ps, cooled it to 1400 K in 9 ps and then to 100 K, and relaxed it. r²SCAN in our DFT code at 500 eV (PAW, Γ point, dipole correction) then relaxed it for up to 12 steps, towards 0.12 eV/Å. Atoms tagged 0 stayed where the potentials put them, and those tagged 2 moved as one body. The undoped stacks' and crystalline oxides' values were calculated beforehand in our DFT code, with the same PAW files. A threshold shift is the vacuum step of a blank, which is the same stack with a layer of HfO₂, less this stack's. The learned potential is poor for open 4f shells, so it melted Y in place of Tb, and only the DFT relaxation tells the two apart. There Tb is trivalent, with its 4f electrons held in the core, so their levels are left out of the gap.", "check_against_measurements": "This method missed its check: for six elements, differences between mean shifts were 0.32 V off, where 0.25 was allowed and predicting no change gives 0.44. That supports a large change's direction, and not its size. The other quantities are unchecked. No measured shift was compared for Tb. No measured shift was compared for W.", "limits": "There is no silicon channel, gate metal or fixed charge, and the layer was put at the interface by hand. The potentials have no explicit long-range electrostatics. PET-MAD's energies favour large dipoles more than r²SCAN's do, so it probably exaggerates differences between layers. The slab's free faces can set its gap. The melt's height is fixed by an assumed volume for each oxide, which the added thickness mostly repeats.", "note": "This is one small glass. Its step scatters from glass to glass by 0.6 to 1.2 V, depending on the layer, so only the mean of many is a prediction. A state's shares are as our DFT code divides it among the atoms, and another division would give other shares.", "caution": "Some of these results are doubtful; see the notes after them.", "zero_of_the_shifts": "The blank only adds HfO₂ to HfO₂, which should shift nothing, yet its vacuum step lies 0.26 ± 0.05 V from that of the stack with no layer, for an unknown cause. So the zero of these shifts is unsure by about that much, and those from the blank were mostly more negative than the measured ones. This layer's mean shift is negative from the blank and positive from the stack with no layer, so the calculation doesn't show which way it moves a threshold.", "threshold_shift_of_all_cells_V": {"mean": -0.208, "standard_error": 0.063, "cells": 125, "mean_from_the_stack_with_no_layer": 0.048}, "r2SCAN": {"vacuum_step_hafnia_less_silica_eV": 0.594, "slab_gap_eV": 2.611, "highest_filled_state_shares": {"Si": 0.0, "O": 0.95, "Hf": 0.05, "W": 0.0, "Tb": 0.0}, "lowest_empty_state_shares": {"Si": 0.01, "O": 0.38, "Hf": 0.03, "W": 0.56, "Tb": 0.01}, "threshold_shift_V": -0.991, "largest_force_left_eV_per_angstrom": 0.094, "dopants": {"Tb": {"effective_coordination_number": 5.85, "oxygen_bond_angstrom": 2.309, "share_of_its_oxygens_on_Si": 0.52, "share_of_its_oxygens_on_Hf": 0.48}, "W": {"effective_coordination_number": 4.37, "oxygen_bond_angstrom": 1.837, "share_of_its_oxygens_on_Si": 0.25, "share_of_its_oxygens_on_Hf": 0.55}}, "Si_O_Si_bridges": 42, "oxygens_on_one_Si": 12, "O_O_bonds": 0}, "structure_from_the_learned_potentials": {"cell_angstrom": [10.5, 10.5, 31.0], "elements": "Si O O Si Si Si Si O O Si Si O Si O O O O O O Si O O Si O O O O Si O Si O Si O O O O O O Si O O O Si O Si O Si Si O Si O Si Si O O Si O O O O O O O Si O Si O O O O O O O O O O Hf O O O O O O Hf Hf O Hf Hf Hf Hf O Hf O O Hf Hf Hf O O O O O O Hf Hf O O O O O O O Hf O O Hf O O O O O Hf O Hf O O O O O O O Hf O Hf O Hf Hf O O O Hf O Hf Hf O O O O O W O W W Tb O O W Tb O O O Tb O O O O O Tb O O", "tags": "11100111110010101000110110011010100010101011100001110010100110110111010111121121121111111211121121112122112111212211122121112212122112112111221111111111111111111111111111", "positions_angstrom": [[0.368, 0.034, 13.677], [2.741, 5.779, 10.015], [0.752, 8.214, 16.141], [3.596, 3.694, 6.636], [5.059, 10.08, 8.455], [8.918, 4.437, 14.658], [1.73, 6.484, 11.141], [10.478, 9.887, 12.245], [8.76, 3.672, 16.08], [4.493, 8.985, 14.044], [6.963, 6.134, 8.223], [6.933, 4.547, 8.513], [0.782, 9.57, 10.856], [4.485, 0.013, 5.245], [6.198, 5.759, 12.215], [4.47, 0.942, 7.759], [1.764, 9.805, 14.236], [0.477, 1.61, 7.902], [4.698, 9.013, 7.308], [1.615, 8.083, 7.094], [5.651, 4.806, 14.69], [10.123, 5.988, 9.335], [4.222, 6.594, 6.588], [10.363, 4.127, 14.031], [8.855, 3.878, 10.302], [10.227, 4.294, 7.245], [6.672, 10.283, 8.622], [3.823, 10.246, 11.23], [5.322, 3.369, 12.697], [5.058, 1.201, 6.242], [1.322, 2.75, 15.808], [3.952, 9.093, 5.844], [10.299, 10.319, 9.777], [4.401, 7.62, 5.308], [2.312, 8.982, 5.885], [0.42, 6.954, 7.022], [2.501, 6.75, 12.531], [8.428, 6.353, 7.52], [2.97, 4.241, 9.458], [5.656, 6.439, 7.331], [4.201, 9.316, 12.502], [4.059, 3.789, 8.183], [4.966, 2.697, 11.262], [3.68, 3.467, 10.679], [7.532, 3.381, 9.463], [4.502, 2.638, 5.791], [7.608, 0.792, 7.723], [0.862, 3.185, 7.72], [8.03, 2.126, 8.594], [7.199, 6.796, 11.326], [0.05, 7.618, 13.56], [9.691, 5.232, 10.693], [9.959, 5.845, 7.761], [2.048, 3.235, 6.619], [1.109, 7.964, 10.663], [10.395, 0.1, 8.156], [6.848, 6.838, 9.722], [1.39, 3.783, 9.146], [3.802, 5.15, 5.987], [4.433, 9.638, 9.86], [4.531, 1.17, 11.488], [8.996, 0.065, 7.294], [6.047, 8.581, 14.398], [6.352, 4.49, 13.256], [0.916, 9.347, 7.895], [1.082, 3.063, 14.218], [6.324, 2.845, 10.402], [7.331, 8.178, 12.09], [6.688, 1.162, 6.407], [0.6, 5.32, 11.479], [2.917, 7.122, 7.503], [8.54, 5.999, 15.162], [6.091, 4.044, 21.266], [1.331, 0.727, 21.5], [4.703, 7.628, 19.908], [6.708, 0.257, 25.755], [1.409, 0.171, 19.48], [6.838, 5.162, 17.337], [8.638, 6.034, 24.115], [0.568, 6.514, 20.86], [4.461, 10.268, 15.084], [9.902, 3.993, 23.374], [2.245, 8.916, 19.953], [5.576, 9.783, 21.062], [1.916, 5.595, 17.132], [3.837, 2.606, 21.493], [9.803, 9.791, 16.936], [5.218, 1.578, 18.7], [0.076, 2.325, 22.087], [5.236, 5.834, 24.624], [9.128, 7.604, 21.972], [5.549, 2.267, 22.637], [9.719, 10.078, 14.724], [3.548, 9.425, 24.583], [5.62, 6.126, 21.066], [10.342, 5.96, 22.762], [7.574, 7.612, 23.409], [6.212, 6.066, 22.93], [4.685, 3.643, 18.703], [3.945, 10.261, 21.965], [6.62, 4.835, 25.598], [3.638, 5.032, 16.287], [0.34, 7.534, 23.879], [5.468, 9.876, 24.564], [2.426, 7.016, 20.583], [3.573, 5.229, 20.76], [7.382, 2.7, 23.665], [9.093, 4.433, 18.623], [4.672, 10.072, 19.218], [1.35, 3.61, 21.154], [1.96, 2.497, 23.499], [6.618, 8.145, 21.656], [2.712, 0.568, 23.327], [6.034, 7.904, 24.735], [2.743, 6.946, 18.349], [8.638, 8.19, 20.028], [5.175, 8.249, 17.135], [6.353, 0.289, 22.947], [4.594, 4.12, 23.601], [7.125, 2.482, 18.774], [3.482, 6.565, 25.127], [2.833, 4.022, 22.716], [1.735, 6.059, 15.075], [8.421, 0.856, 19.667], [8.517, 9.291, 24.026], [9.861, 0.825, 23.47], [9.242, 9.997, 21.087], [8.873, 2.421, 25.704], [0.841, 0.581, 17.24], [1.809, 5.66, 23.092], [4.428, 1.311, 24.151], [7.637, 3.917, 20.066], [1.666, 4.037, 18.306], [8.15, 0.949, 24.585], [3.445, 7.511, 22.227], [10.122, 9.396, 22.846], [8.274, 4.076, 24.8], [8.709, 2.582, 21.078], [10.121, 9.208, 18.85], [6.108, 1.231, 20.634], [2.432, 7.692, 23.882], [1.427, 9.624, 23.631], [5.246, 4.063, 16.687], [2.914, 3.432, 19.786], [8.621, 7.175, 18.075], [7.423, 6.032, 20.189], [2.961, 1.517, 18.967], [0.643, 1.614, 13.575], [3.489, 7.831, 14.595], [8.64, 5.604, 17.256], [6.11, 0.352, 17.341], [3.972, 8.543, 18.344], [1.473, 7.814, 14.568], [8.382, 8.182, 13.954], [4.586, 2.192, 16.633], [7.332, 9.564, 19.517], [6.402, 10.042, 15.785], [10.289, 2.667, 17.481], [2.879, 9.647, 17.434], [8.789, 0.836, 17.636], [10.456, 5.559, 16.867], [2.782, 0.963, 16.148], [7.067, 0.745, 14.79], [7.917, 9.004, 16.123], [8.662, 6.113, 11.564], [7.867, 4.022, 13.485], [10.386, 1.589, 19.546], [3.52, 5.362, 13.907], [2.221, 10.344, 11.009], [2.455, 3.58, 13.61]]}, "structure_after_r2SCAN": {"cell_angstrom": [10.5, 10.5, 31.0], "elements": "Si O O Si Si Si Si O O Si Si O Si O O O O O O Si O O Si O O O O Si O Si O Si O O O O O O Si O O O Si O Si O Si Si O Si O Si Si O O Si O O O O O O O Si O Si O O O O O O O O O O Hf O O O O O O Hf Hf O Hf Hf Hf Hf O Hf O O Hf Hf Hf O O O O O O Hf Hf O O O O O O O Hf O O Hf O O O O O Hf O Hf O O O O O O O Hf O Hf O Hf Hf O O O Hf O Hf Hf O O O O O W O W W Tb O O W Tb O O O Tb O O O O O Tb O O", "tags": "11100111110010101000110110011010100010101011100001110010100110110111010111121121121111111211121121112122112111212211122121112212122112112111221111111111111111111111111111", "positions_angstrom": [[0.307, 0.082, 13.63], [2.713, 5.801, 9.978], [0.649, 8.263, 16.073], [3.596, 3.694, 6.636], [5.059, 10.08, 8.455], [8.861, 4.492, 14.593], [1.701, 6.511, 11.104], [10.429, 9.929, 12.199], [8.712, 3.749, 16.022], [4.455, 8.997, 14.018], [6.963, 6.134, 8.223], [6.933, 4.547, 8.513], [0.75, 9.578, 10.838], [4.485, 0.013, 5.245], [6.156, 5.736, 12.161], [4.47, 0.942, 7.759], [1.704, 9.861, 14.186], [0.477, 1.61, 7.902], [4.698, 9.013, 7.308], [1.615, 8.083, 7.094], [5.6, 4.821, 14.646], [10.11, 5.984, 9.333], [4.222, 6.594, 6.588], [10.302, 4.185, 13.95], [8.835, 3.888, 10.313], [10.227, 4.294, 7.245], [6.672, 10.283, 8.622], [3.794, 10.243, 11.202], [5.291, 3.341, 12.685], [5.058, 1.201, 6.242], [1.244, 2.826, 15.74], [3.952, 9.093, 5.844], [10.273, 10.328, 9.76], [4.401, 7.62, 5.308], [2.312, 8.982, 5.885], [0.42, 6.954, 7.022], [2.483, 6.797, 12.475], [8.428, 6.353, 7.52], [2.963, 4.258, 9.45], [5.656, 6.439, 7.331], [4.174, 9.325, 12.472], [4.059, 3.789, 8.183], [4.944, 2.697, 11.243], [3.676, 3.508, 10.677], [7.522, 3.38, 9.466], [4.502, 2.638, 5.791], [7.608, 0.792, 7.723], [0.862, 3.185, 7.72], [8.03, 2.126, 8.594], [7.156, 6.798, 11.31], [0.022, 7.674, 13.469], [9.665, 5.247, 10.699], [9.959, 5.845, 7.761], [2.048, 3.235, 6.619], [1.058, 7.976, 10.618], [10.395, 0.1, 8.156], [6.831, 6.843, 9.704], [1.39, 3.783, 9.146], [3.802, 5.15, 5.987], [4.414, 9.626, 9.842], [4.483, 1.178, 11.435], [8.996, 0.065, 7.294], [5.995, 8.582, 14.38], [6.304, 4.485, 13.226], [0.916, 9.347, 7.895], [1.015, 3.116, 14.147], [6.302, 2.842, 10.385], [7.25, 8.182, 12.063], [6.688, 1.162, 6.407], [0.58, 5.344, 11.468], [2.917, 7.122, 7.503], [8.479, 6.054, 15.067], [5.951, 4.09, 21.174], [1.211, 0.776, 21.429], [4.58, 7.684, 19.841], [6.559, 0.302, 25.678], [1.283, 0.223, 19.44], [6.76, 5.223, 17.236], [8.488, 6.079, 24.038], [0.442, 6.606, 20.787], [4.427, 10.301, 15.024], [9.753, 4.038, 23.296], [2.149, 8.961, 19.817], [5.444, 9.832, 20.995], [1.836, 5.625, 17.058], [3.691, 2.656, 21.421], [9.718, 9.851, 16.875], [5.108, 1.626, 18.646], [-0.067, 2.387, 22.048], [5.086, 5.879, 24.547], [8.982, 7.646, 21.907], [5.402, 2.317, 22.561], [9.659, 10.128, 14.672], [3.399, 9.47, 24.506], [5.491, 6.173, 20.991], [10.194, 6.016, 22.691], [7.425, 7.657, 23.331], [6.064, 6.11, 22.851], [4.569, 3.699, 18.635], [3.813, 10.308, 21.89], [6.471, 4.88, 25.521], [3.56, 5.074, 16.2], [0.191, 7.58, 23.802], [5.319, 9.921, 24.487], [2.304, 7.066, 20.493], [3.435, 5.277, 20.673], [7.232, 2.745, 23.588], [8.986, 4.48, 18.558], [4.542, 10.132, 19.14], [1.215, 3.654, 21.079], [1.81, 2.542, 23.422], [6.48, 8.188, 21.579], [2.563, 0.614, 23.25], [5.884, 7.949, 24.658], [2.668, 6.97, 18.259], [8.503, 8.241, 19.969], [5.137, 8.304, 17.103], [6.204, 0.334, 22.87], [4.444, 4.166, 23.524], [7.012, 2.531, 18.702], [3.332, 6.61, 25.049], [2.685, 4.074, 22.651], [1.652, 6.103, 14.999], [8.323, 0.905, 19.577], [8.367, 9.336, 23.949], [9.711, 0.87, 23.393], [9.143, 10.037, 21.009], [8.723, 2.466, 25.627], [0.761, 0.624, 17.178], [1.659, 5.705, 23.015], [4.279, 1.356, 24.074], [7.508, 3.964, 20.005], [1.545, 4.09, 18.238], [8.001, 0.994, 24.508], [3.298, 7.556, 22.147], [9.973, 9.436, 22.787], [8.125, 4.121, 24.722], [8.584, 2.633, 21.006], [10.0, 9.273, 18.78], [5.961, 1.292, 20.567], [2.282, 7.738, 23.805], [1.277, 9.669, 23.554], [5.152, 4.103, 16.648], [2.784, 3.475, 19.723], [8.512, 7.213, 18.053], [7.302, 6.077, 20.134], [2.829, 1.568, 18.873], [0.569, 1.663, 13.518], [3.427, 7.867, 14.565], [8.562, 5.655, 17.203], [6.037, 0.409, 17.294], [3.876, 8.594, 18.263], [1.411, 7.863, 14.522], [8.332, 8.19, 13.931], [4.515, 2.239, 16.553], [7.216, 9.632, 19.457], [6.339, 10.082, 15.753], [10.214, 2.71, 17.426], [2.815, 9.641, 17.268], [8.698, 0.898, 17.547], [10.373, 5.688, 16.814], [2.703, 1.013, 16.063], [7.017, 0.779, 14.755], [7.85, 9.034, 16.079], [8.634, 6.138, 11.554], [7.818, 4.02, 13.438], [10.266, 1.634, 19.474], [3.476, 5.39, 13.867], [2.195, 10.335, 10.978], [2.392, 3.611, 13.531]]}, "notes_on_the_results": {"known_limit": "Where our DFT code holds a lanthanide's 4f shell in the core, it uses pslibrary's PAW files with an added f projector. That projector was set by agreement with VASP, so a repeat in VASP isn't wholly independent. "}, "run_times": ["melt and quench of 2 cells with the learned potential PET-MAD, 64 runs (170 atoms): 2,822 to 5,839 s each on 4 vCPUs (AMD EPYC, Intel Xeon).", "r²SCAN relaxation in our DFT code, 128 runs (170 atoms): 163 to 1,241 s each on 16 vCPUs (AMD EPYC, Intel Xeon).", "HSE06 single point in our DFT code, 3 runs (170 atoms): 606 to 1,069 s each on 16 vCPUs (AMD EPYC, Intel Xeon)."]}